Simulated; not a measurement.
{"formula": "SiS2", "space_group": "I-42d", "property": "surface energy and band edges", "of": {"face": "(1 0 1)", "termination": "half a plane of S, with S at 1.32 Å and Si at 1.76 Å beneath it as cut"}, "method": {"name": "r²SCAN on a slab, with HSE06 for the band edges that are marked so", "program": "dft", "known_error": "In our tests on ten faces, ionisation energies were on average 0.4 eV off in HSE06 and 0.8 in r²SCAN, and up to 1.1 and 1.7 too low (MgO), and seven faces' affinities 0.3 and 0.4 eV off on average, and up to 0.9 and 1.2; the surface energy is untested."}, "notes": ["The band edges are the crystal's own, and leave out the face's states in the gap.", "The cut leaves half of one plane on each side, and a face that ends in a whole plane can have very different values.", "The cut breaks 3.5 Si–S (2.14 Å) bonds per nm², for the two new faces together.", "The slab is bare and stoichiometric. A learned potential (PET-OMat) chose its cut and starting positions, from which r²SCAN relaxed it, with its middle held. A reconstruction may have been missed.", "The remaining notes are on the crystal's structure and ground state.", "The measured crystal that matches it was made under high pressure, and may be only metastable at normal pressure.", "A real form can lie above another if it is made at high pressure or temperature. DFT can also misrank two forms, as r²SCAN puts rutile above anatase, and hcp Co above bcc.", "The gap in r²SCAN is typically 20 to 30% too narrow, by our tests."], "caution": "Some of these results are doubtful; see the notes after them.", "values": {"surface_energy_J_per_m2": 0.76, "ionisation_energy_eV": 8.04, "electron_affinity_eV": 4.51, "ionisation_energy_hse06_eV": 8.55, "electron_affinity_hse06_eV": 4.35, "gap_at_face_eV": 1.1, "filled_surface_states_above_valence_top_eV": 1.62, "empty_surface_states_below_conduction_bottom_eV": 0.81, "tensile_surface_stress_averaged_over_directions_N_per_m": 0.0, "outer_atoms_move_out_from_slab_middle_A": {"S": 0.1}}, "structure": {"cell": {"a": 5.553, "c": 8.7}, "sites": [["Si", "4a", 0, 0, 0], ["S", "8d", 0.2177, 0.25, 0.125]], "relaxed_in": "r²SCAN", "starting_structure": "a measured one from the Crystallography Open Database", "slab": {"atoms": 60, "thickness_A": 23.4, "surface_cell": {"a": 5.55, "b": 10.32, "gamma": 90.0}}}, "ground_state": {"method": "r²SCAN", "program": "dft", "energy_above_hull_meV_per_atom": 22, "magnetic_order": "none"}, "notes_on_the_results": {"notes": ["The face's states suggest that broken Si–S bonds are left dangling, and a face that rebonds can have a far lower energy and other band edges.", "The remaining notes are on the crystal's structure and ground state.", "The crystal lies 22 meV per atom above another structure of this formula, one built by analogy with a form of GeS₂, in space group P2_1/c, whose strongest bonds, judged by their lengths, form layers."]}, "run_times": {"this_property": ["The learned potential PET-OMat, first guess at the structure, which DFT may not use (6 atoms): 8 s on 4 vCPUs (Intel Xeon).", "The learned potential PET-OMat, screening and relaxations of candidate slabs, 3 runs (at most 128 atoms): from 39 s (1 face) to 6.8 min (13 faces) on 16 vCPUs (Intel Xeon), summing to 8.5 min.", "r²SCAN relaxation in a fixed cell, 6 runs (cell with vacuum): from 13 s (36 atoms, 9 k-points, 2 steps) to 91 s (84 atoms, 6 k-points, 10 steps) on 16 vCPUs (AMD EPYC), summing to 3.9 min.", "r²SCAN single point, 8 runs: from 6 s (6 atoms, 108 k-points) to 67 s (6 atoms, 1,610 k-points) on 4 vCPUs (AMD EPYC), summing to 3.2 min.", "r²SCAN single point, 11 runs: from 16 s (60 atoms, 4 k-points, cell with vacuum) to 2.9 min (84 atoms, 35 k-points, cell with vacuum) on 16 vCPUs (AMD EPYC), summing to 8.6 min.", "r²SCAN single point with band energies, 3 runs (cell with vacuum): from 58 s (36 atoms, 16 k-points, bands at 38 k-points) to 79 s (84 atoms, 6 k-points, bands at 17 k-points) on 16 vCPUs (AMD EPYC), summing to 3.4 min.", "r²SCAN single point with band energies (6 atoms, 75 k-points, bands at 1 k-point): 4 s on 4 vCPUs (AMD EPYC).", "HSE06 single point with band energies (6 atoms, 75 k-points, bands at 2 k-points): 11 s on 16 vCPUs (AMD EPYC).", "HSE06 single point, 3 runs (cell with vacuum): from 2.0 min (24 atoms, 9 k-points) to 13 min (60 atoms, 4 k-points) on 16 vCPUs, summing to 23 min.", "Together these used 13 vCPU-hours.", "These runs were for 4 cuts of its faces together."]}}